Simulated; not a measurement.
{"formula": "BaMo2O2(P2O7)2", "space_group": "P2_1/c", "property": "band gap", "method": {"name": "HSE06, without phonons or spin–orbit coupling", "program": "dft", "known_error": "In our one test on a magnet of a 4d or 5d metal HSE06's gap was about 2 eV wider than the measured one, and in 44 magnetic insulators of 3d metals it missed by 0.7 eV on average."}, "notes": ["Those differ slightly, which adds to the error of any difference between the runs, and can by itself fail a check.", "Excitations within a partly filled d shell can absorb light far below this gap.", "An atomic sphere holds only a third to three quarters of a 4d or 5d ion's spin.", "Coordinates of k are in the reciprocal axes of the conventional cell.", "The remaining notes are on the crystal's structure and ground state.", "A real form can lie above another if it is made at high pressure or temperature. DFT can also misrank two forms, as r²SCAN puts rutile above anatase, and hcp Co above bcc.", "The gap in r²SCAN+U may be too narrow, but a U on Mo or W can also open a gap in a crystal that is really a metal.", "r²SCAN+U can choose the wrong magnetic order, or give one to a crystal that really has none.", "A U can give moments to a compound with one d electron that really has none, as it does the metal SrVO₃, and VO₂, whose ions really pair."], "caution": "Some of these results are doubtful; see the notes after them.", "structure": {"cell": {"a": 6.482, "b": 12.419, "c": 9.184, "beta": 123.85}, "sites": [["Ba", "2a", 0, 0, 0], ["Mo", "4e", 0.4601, 0.1895, 0.6601], ["P", "4e", 0.1238, 0.6931, 0.9338], ["P", "4e", 0.3447, 0.5556, 0.2499], ["O", "4e", 0.1547, 0.211, 0.6627], ["O", "4e", 0.1802, 0.5297, 0.3086], ["O", "4e", 0.1824, 0.5863, 0.0459], ["O", "4e", 0.1884, 0.6719, 0.8001], ["O", "4e", 0.2753, 0.7165, 0.5594], ["O", "4e", 0.326, 0.1542, 0.4516], ["O", "4e", 0.4664, 0.1474, 0.1517], ["O", "4e", 0.4938, 0.5387, 0.7419]], "relaxed_in": "r²SCAN+U (U = 2.7 eV on Mo)", "starting_structure": "a measured one from the Crystallography Open Database"}, "values": {"band_gap_eV": 3.3, "gap_type": "indirect", "valence_top_at": "zone-boundary point k = (0, 0.5, 0)", "conduction_bottom_at": "zone-boundary point k = (0.5, 0.5, 0)", "least_direct_gap_eV": 3.4, "least_direct_gap_at": "zone-boundary point k = (0, 0.5, 0)", "sizes_of_the_largest_moments_within_atomic_spheres_μB": {"Mo": 0.42}}, "ground_state": {"method": "r²SCAN+U", "program": "dft", "energy_above_hull_meV_per_atom": 6, "band_gap_eV": 2.81, "magnetic_order": "antiferromagnetic", "kind_of_order_is_decided_in_this_method": false}, "notes_on_the_results": {"notes": ["HSE06 can hold up moments and open a false gap in a compound of a 4d or 5d metal that is really a metal, as many ruthenates and molybdates are.", "The remaining notes are on the crystal's structure and ground state.", "The crystal lies 6 meV per atom above another structure of this formula, one from the Materials Project in space group P2_1/c too but with its atoms arranged differently.", "The magnetic order is undecided, since the lowest states are too close to rank with confidence.", "The gap depends on the order: in r²SCAN+U and on the same k-points, another state, with a net moment of 1.0 μB per formula unit, has a gap that is 0.06 eV narrower."]}, "run_times": {"this_property": ["HSE06 single point with band energies (46 atoms, 12 k-points, bands at 7 k-points, spin-polarised): 2.9 min on 32 vCPUs (AMD EPYC).", "PBEsol+U single point, 2 runs (46 atoms, 6 k-points, spin-polarised): 33 to 45 s each on 4 vCPUs (AMD EPYC).", "PBEsol+U search for the lowest filling of the orbitals (46 atoms, 6 k-points, spin-polarised, light settings): 88 s on 4 vCPUs (AMD EPYC).", "HSE06 single point with band energies (46 atoms, 12 k-points, bands at 7 k-points, spin-polarised): 12 min on 32 vCPUs (AMD EPYC).", "Together these used 8.1 vCPU-hours."]}}